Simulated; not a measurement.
{"formula": "La2RhAgBi4", "space_group": "P-4m2", "property": "orbital make-up of the electronic states", "method": {"name": "r²SCAN+rVV10, with Löwdin's projections of the states", "program": "our DFT code", "known_error": "In our tests on 61 crystals, our DFT code and VASP agreed within 0.05 eV on a centre and 1 point on a share nine times in ten, but another choice of orbitals often changes a share by 10 to 60% of itself, and typically moves a centre by 0.1 eV, or by 0.3 for an early metal's d and 0.7 for a metal's p."}, "notes": ["Our DFT code projects the states on free atoms' orbitals, made orthogonal by Löwdin's method, and our own script averages over energy, so counts and shares are approximate.", "A shell's centre is the mean energy of the middle 80% of its filled states, over all its element's atoms, and its marks are the means around their 10% and 90% points. Its count includes its share of the bonds, so a formally empty shell has one too.", "Energies are from the Fermi level, and states are counted down to −12 eV, or −17 for La 5d, Bi 6s and Bi 6p. A shell may have gaps between its marks, so its centre is a mean and needn't be a level. Weight in a distant band can pull a mark far out, and the centre too.", "Densities of states are of both spins, and are converged to about 5%, except beside narrow peaks and in dips. Those at the Fermi level are averaged over about 0.1 eV, so beside a steep edge they take in its tail.", "The rest of the states lies in shells that aren't named, such as most elements' outer s, or in no orbital, as between the atoms. Most metals' empty p shells aren't projected on, so their neighbours' counts and shares take in part of that weight.", "The d shell of La is wide enough to take in part of the neighbours' states, so its weight in the filled states and at the Fermi level can be too high.", "The f shell of La is empty in the free atom, so its count is mixed in from other states, and its weight in the filled states and at the Fermi level depends much on the projection.", "These states are calculated without spin–orbit coupling, which would split Bi 6p."], "values": {"filled_shells": {"La 5d": {"electrons_per_atom": 2.2, "centre_eV": null, "lower_mark_eV": null, "upper_mark_eV": -0.4}, "La 4f": {"electrons_per_atom": 0.2, "centre_eV": -1.53, "lower_mark_eV": -4.8, "upper_mark_eV": -0.2}, "Rh 4d": {"electrons_per_atom": 8.5, "centre_eV": -1.86, "lower_mark_eV": -3.4, "upper_mark_eV": -0.5}, "Ag 4d": {"electrons_per_atom": 9.8, "centre_eV": -5.43, "lower_mark_eV": -5.7, "upper_mark_eV": -4.2}, "Bi 6s": {"electrons_per_atom": 1.7, "centre_eV": -11.0, "lower_mark_eV": -11.8, "upper_mark_eV": -7.2}, "Bi 6p": {"electrons_per_atom": 3.3, "centre_eV": -2.61, "lower_mark_eV": -4.9, "upper_mark_eV": -0.7}}, "states_at_the_fermi_level_per_eV_per_atom": 0.61, "mean_states_per_eV_per_atom_in_ranges_from_the_fermi_level": {"−1.5 to 0 eV": 0.72, "−0.3 to 0 eV": 0.64, "0 to 0.3 eV": 0.6, "0 to 1.5 eV": 0.39}, "shares_at_the_fermi_level_percent": {"Bi 6p": 39, "Rh 4d": 24, "La 5d": 24, "La 4f": 5, "Ag 4d": 2, "Bi 6s": 2, "the rest": 4}, "states_at_the_fermi_level_per_eV_per_atom_of_its_element": {"La 5d": 0.58, "La 4f": 0.13, "Rh 4d": 1.18, "Ag 4d": 0.088, "Bi 6s": 0.02, "Bi 6p": 0.48}}, "structure": {"cell": {"a": 4.662, "c": 10.043}, "sites": [["La", "2g", 0, 0.5, 0.2393], ["Rh", "1a", 0, 0, 0], ["Ag", "1b", 0.5, 0.5, 0], ["Bi", "1c", 0.5, 0.5, 0.5], ["Bi", "1d", 0, 0, 0.5], ["Bi", "2g", 0, 0.5, 0.8433]], "relaxed_in": "r²SCAN+rVV10", "starting_structure": "a calculated one from the Open Quantum Materials Database"}, "ground_state": {"method": "r²SCAN+rVV10", "program": "our DFT code", "energy_above_hull_meV_per_atom": 85, "magnetic_order": "none"}, "notes_on_the_results": {"notes": ["Part of La 5d lies far down, among the s bands, which pull its lower mark down to −8.2 eV, and can pull its centre too, which comes out at −2.34 eV, so neither is given as a value.", "Within 1.5 eV of the Fermi level the density of states, per eV and atom and averaged over about 0.1 eV, is highest (1.12) at the lower end of that range. Within 1.5 eV of the Fermi level it is lowest (0.21) at +1.15 eV."]}, "run_times": {"this_property": ["Our DFT code, r²SCAN+rVV10 single point with density of states (8 atoms, 256 k-points, 1,372-point k-mesh for the density of states): 36 s on 16 vCPUs (AMD EPYC)."]}}